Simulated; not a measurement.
{"formula": "C6H4N4O3Zn", "space_group": "P2_1/c", "property": "point defect", "of": {"defect": "H vacancy", "site": ["H", "4e", 0.4689, 0.63, 0.2333]}, "method": {"name": "r²SCAN+rVV10 supercell at one k-point, searched from several starting structures in PBEsol, corrected for its size, and set against HSE06's band edges", "program": "VASP 6.6.1, with our DFT code for the band edges and the permittivity, and pydefect 0.10.1 for the correction"}, "notes": ["Charges from +1 to −3 were calculated, in a supercell of 144 atoms whose images lie 10.0 Å apart. There, at one mean-value k-point, away from Γ, VASP relaxed 13 defect structures with PBEsol, and then, with r²SCAN+rVV10, the best at each charge that the defect held. A relaxation stops, often at its first step in the second functional, once it is predicted to gain under 4 meV more in the first or 8 meV in the second, and that gain is counted. One that runs out of steps may have up to 50 meV left. The size correction (after Kumagai and Oba) uses a static permittivity of 3.8 to 5.2 by axis. Of three sites it is on the one that is lowest at a charge of −1, by 0.41 and 0.54 eV in PBEsol. Its other charges were started only there, and on another site its levels may differ. Of the four sites that H has, only three were calculated.", "The remaining notes are on the crystal's structure and ground state.", "r²SCAN makes azides too stable beside N₂. So an azide can seem stable though the real one would release energy by giving off N₂.", "The gap in r²SCAN+rVV10 is typically 20 to 30% too narrow, by our tests."], "caution": "Some of these results are doubtful; see the notes after them.", "values": {"host_band_gap_eV": 4.22, "stable_charges": [1, 0, -1], "further_charges_may_be_stable": true, "transition_levels": [{"charges": "+1/0", "above_valence_band_eV": 2.35, "below_conduction_band_eV": 1.87}, {"charges": "0/-1", "above_valence_band_eV": 2.71, "below_conduction_band_eV": 1.52}], "formation_energy_with_fermi_level_at_valence_band_top_eV": {"+1": -0.48, "0": 1.87, "-1": 4.57}, "formation_energy_with_fermi_level_in_mid_gap_eV": 1.63, "growth_for_these_energies": {"chemical_potentials_from_elements_at_0_K_eV": {"H": -0.58}, "in_equilibrium_with": ["the phases into which the crystal would decompose, in its place", "elemental C", "solid C₃H₆N₆"]}, "opposite_growth": {"chemical_potentials_from_elements_at_0_K_eV": {"H": -0.52}, "in_equilibrium_with": ["the phases into which the crystal would decompose, in its place", "elemental C", "solid C₃H₆N₆", "solid ZnCO₃ from the Materials Project", "solid ZnO from the Materials Project", "solid NH₄CH₂O₂N from the Materials Project"], "adds_to_formation_energy_eV": 0.05}, "unpaired_electrons": {"+1": 0, "0": 1, "-1": 0}, "capture_of_a_carrier": {"charge_before": 0, "captures": "hole", "zero_phonon_line_eV": 2.35, "relaxation_energy_eV": 1.68, "mean_phonon_energy_meV": 58, "huang_rhys_factor": null, "classical_barrier_to_nonradiative_capture_eV": 0.07, "emission_peak_if_radiative_eV": null, "emission_width_at_300_K_eV": null}}, "structure": {"cell": {"a": 8.023, "b": 6.039, "c": 15.501, "beta": 99.05}, "sites": [["Zn", "4e", 0.0827, 0.0982, 0.2287], ["C", "4e", 0.1175, 0.6396, 0.9123], ["C", "4e", 0.1983, 0.7058, 0.5627], ["C", "4e", 0.2103, 0.6235, 0.0042], ["C", "4e", 0.3161, 0.0552, 0.5295], ["C", "4e", 0.397, 0.6174, 0.1684], ["C", "4e", 0.41, 0.0563, 0.6126], ["O", "4e", 0.0068, 0.7109, 0.3964], ["O", "4e", 0.1616, 0.5051, 0.8585], ["O", "4e", 0.2884, 0.5469, 0.699], ["N", "4e", 0.1285, 0.0899, 0.7757], ["N", "4e", 0.2472, 0.0575, 0.8327], ["N", "4e", 0.291, 0.7124, 0.6431], ["N", "4e", 0.3609, 0.022, 0.8852], ["H", "4e", 0.1207, 0.56, 0.5482], ["H", "4e", 0.3265, 0.1884, 0.484], ["H", "4e", 0.4689, 0.63, 0.2333], ["H", "4e", 0.4964, 0.1898, 0.634]], "relaxed_in": "r²SCAN+rVV10", "starting_structure": "a measured one from the Crystallography Open Database"}, "ground_state": {"method": "r²SCAN+rVV10", "program": "our DFT code", "energy_above_hull_meV_per_atom": 365, "magnetic_order": "none"}, "notes_on_the_results": {"notes": ["Aligned by the mean electrostatic potential, HSE06's valence-band top lies 0.56 eV below r²SCAN+rVV10's, and its conduction-band bottom 0.41 eV above r²SCAN+rVV10's, whose gap is 3.26 eV with the supercell's settings. Unless it is said below, a deep level stays put while those edges move, so its depth changes by that edge's shift.", "At a charge of −1, one N atom nearby moves 2.1 Å towards the site, and then has 1 C at 1.34 Å and 1 N at 1.36 Å. At a charge of 0, with one unpaired electron and 79% of the atoms' spin on three N, one N atom nearby moves 2.3 Å towards the site, and then has 1 N at 1.30 Å and 1 C at 1.37 Å. At a charge of +1, one N atom nearby moves 2.9 Å, into the empty site, and then has 1 N at 1.23 Å and 1 C at 1.41 Å, while one other N atom moves 1.7 Å towards the site.", "By these energies the crystal can't form from H₂, N₂ and O₂ at 1000 K and 1 bar (−0.71 eV for H, −1.03 eV for N and −1.10 eV for O), so, of the growths that its competing phases allow, the one that needs the least of those gases is taken, whether or not it is the best. These energies put the crystal 365 meV per atom above its competing phases of other formulas, so it is taken as level with them, which narrows the chemical potentials' range or fixes them.", "At a charge of 0 the defect can capture a hole from the valence-band top, which frees 2.35 eV. The atoms then move, by 9.2 amu^½ Å in mass-weighted distance, and give 1.68 eV to phonons, so the emission peaks at 0.67 eV. Of that relaxation, 0.14 eV is the correction for the cell's size, mostly for the ions' polarisation beyond it. The motion and its forces are only those within the cell. By the forces that set off that motion, the phonons' mean energy is 58 meV, and so the Huang–Rhys factor is 29. That makes the band 0.74 eV wide at half its height in the cold, and 0.82 eV at 300 K. The two states' parabolas cross 0.07 eV up, which is the classical barrier to capture without light. Any error in HSE06's gap passes into these energies. Stiff modes rule the phonons' mean energy, and far softer ones the atoms' motion, so that Huang–Rhys factor can't be trusted. By these energies so much of what the capture frees goes to phonons that it would hardly give light, so its peak and width are only for information. The hole is taken from its band's edge, though by this method it first traps itself in this crystal, by 0.55 eV, which would lower the zero-phonon line by as much. In our tests in GaN, this method's emission peaks were 0.15 to 0.9 eV too low.", "A separate search, for the crystal's doping limits, found this defect lower, with a formation energy at the valence-band top of −0.74 eV at a charge of +1, though perhaps on another site. So a stable charge or a level may be missing or wrong here.", "With the Fermi level less than 0.48 eV above the valence-band top its energy is below zero, so it would form until it had pushed the Fermi level back. No growth is in equilibrium with so unstable a crystal. Its own atoms' chemical potentials are on average 0.36 eV higher than those that are used, and one element's may be many times that, which would shift the formation energies, but not the levels.", "Only the nearest neighbours are listed, so longer bonds may be left out. HSE06 often makes so wide a gap too narrow, by a few tenths of an eV or, in the widest, by over 2 eV, so levels may lie further from one edge or both than is given, and one just inside the true gap may be missed. The edges' error also passes into the formation energies of charged states, and of those with a shallow or localised carrier."], "on_the_method": {"known_error": "This sort of defect wasn't checked systematically, but donors' levels deeper than 0.1 eV were 0.4 eV from measured ones on average, and anion vacancies' 0.6 eV; formation energies were 0.5 eV off for Schottky and Frenkel pairs, nearly all in halides, and a like calculation of neutral oxygen vacancies was 0.8 eV off."}}, "run_times": {"this_property": ["Our DFT code, r²SCAN single point, 2 runs (72 atoms): 9 s (12 k-points) and 19 s (48 k-points) on 16 vCPUs (AMD EPYC).", "Our DFT code, r²SCAN single point with band energies, 4 runs (72 atoms): from 14 s (32 k-points, bands at 4 k-points) to 33 s (12 k-points, bands at 61 k-points) on 16 vCPUs (AMD EPYC), summing to 99 s.", "Our DFT code, HSE06 single point with band energies (72 atoms, 9 k-points, bands at 5 k-points): 7.0 min on 16 vCPUs (AMD EPYC).", "Our DFT code, r²SCAN DFPT Γ-point phonons, permittivity and Born charges with their ground state (72 atoms, 12 k-points, further k-points of its own for the field's response): 4.0 min on 16 vCPUs (AMD EPYC).", "pydefect, finite-size charge corrections, 15 runs: 2 to 4 s each on 4 vCPUs, summing to 40 s.", "Its runs, timed or not, include those on the perfect crystal, and any on an element, but not those behind its hull of competing phases."]}}